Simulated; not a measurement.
{"formula": "AcZrRuO6", "space_group": "P312", "property": "refractive index and optical absorption", "method": {"name": "r²SCAN by independent particles, moved to HSE06's gap, without excitons, local fields, phonons or spin–orbit coupling", "program": "dft", "known_error": "We have no test on magnets, and in our tests on 54 other crystals with direct gaps over 1.2 eV, it missed the refractive index measured below the gap by 3% on average."}, "notes": ["In a magnet one shift for all transitions is crude, and those within an ion's own shell, which colour many such crystals, are missing.", "Spin–orbit coupling, which is left out, may change the gap and this spectrum.", "The onsets share the error of HSE06's gap. In our one test on a magnet of a 4d or 5d metal HSE06's gap was about 2 eV wider than the measured one, and in 44 magnetic insulators of 3d metals it missed by 0.7 eV on average.", "The remaining notes are on the crystal's structure and ground state.", "The magnetic orders were compared without spin–orbit coupling, which is strong on Ru, and can change which is lowest.", "r²SCAN can choose the wrong magnetic order, or give one to a crystal that really has none."], "caution": "The crystal's structure or ground state is in some doubt; see the notes after the results.", "values": {"refractive_index_at_long_wavelengths": 2.18, "electronic_permittivity": 4.73, "refractive_index_at_589_nm": 2.28, "refractive_index_at_589_nm_by_polarisation": {"across c": 2.3, "along c": 2.24}, "birefringence_at_long_wavelengths": 0.07, "birefringence_at_589_nm": 0.069, "abbe_number": 12, "onset_of_direct_absorption_at_1_per_μm_eV": 3.01, "onset_above_band_gap_eV": 0.11, "onset_of_direct_absorption_at_10_per_μm_eV": 3.17, "direct_absorption_at_589_nm_per_μm": 0, "efficiency_of_an_ideal_solar_cell_0.5_μm_thick_by_direct_absorption_percent": 3.9}, "structure": {"cell": {"a": 5.355, "c": 5.355}, "sites": [["Ac", "1a", 0, 0, 0], ["Zr", "1d", "1/3", "2/3", 0.5], ["Ru", "1f", "2/3", "1/3", 0.5], ["O", "6l", 0.3811, 0.0188, 0.7079]], "relaxed_in": "r²SCAN", "starting_structure": "a calculated one from the Alexandria database"}, "ground_state": {"method": "r²SCAN", "program": "dft", "energy_above_hull_meV_per_atom": 25, "magnetic_order": "antiferromagnetic"}, "notes_on_the_results": {"notes": ["Every transition is moved up by 1.30 eV, which makes the least direct gap 3.01 eV, as in HSE06. The band gap in HSE06 is 2.90 eV, and without phonons nothing is absorbed between the two.", "The transition across r²SCAN's least direct gap is weak: its Kane energy 2|p|²/m is 0.02 eV, as a mean over polarisations (0.03 across c and 0.00 along c). The first transition at that point whose mean Kane energy is 1 eV or more lies 1.89 eV higher.", "Up to 10 eV, the mean ε₂, smoothed by 0.1 eV, has peaks of 1.6 at 3.2 eV, 4.9 at 4.3 eV, 5.7 at 6.8 eV and 5.4 at 8.4 eV.", "Sunlight (AM1.5G) offers 2.4 mA/cm² above the band gap of 2.90 eV, of which a film 500 nm thick on a mirror, with no reflection at its front, absorbs 1.6 by direct transitions. With only the radiative loss of a perfect absorber with that gap, a film's efficiency would be 3.9%.", "The remaining notes are on the crystal's structure and ground state.", "Without a U, the gap in r²SCAN of a compound with moments on an open d shell can be several times too narrow."]}, "run_times": {"this_property": ["HSE06 single point with band energies (18 atoms, 32 k-points, bands at 2 k-points, spin-polarised): 88 s on 32 vCPUs (Intel Xeon).", "r²SCAN single point with independent-particle optics, 2 runs (18 atoms, 196 k-points, spin-polarised): 45 s (1 k-point for the optics, 71 empty bands) and 13 min (101 empty bands, k·p interpolation between the k-points) on 16 vCPUs (Intel Xeon).", "Together these used 4.5 vCPU-hours."]}}